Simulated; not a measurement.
{"material": "amorphous Si₈₈B₁₂ oxynitride with 80% N", "family": "silicate glasses and oxynitrides", "design": {"base": "Si", "second": "B", "second_percent": 12, "third": null, "third_percent": 0, "fourth": null, "fourth_percent": 0, "nitrogen": 80}, "nominal_atomic_percent": {"B": 5.03, "N": 46.47, "O": 11.62, "Si": 36.89}, "method": "One cell of this glass, which learned potentials quenched from the melt and DFT then relaxed. One cell's values scatter about the glass's. Springs kept the hot anions from pairing. So fast a quench leaves more disorder than a real glass has, and the composition may really crystallise or unmix. VASP then calculated the cells in r²SCAN+rVV10 at one k-point, without spin. A cell counts as relaxed if no force is over 0.15 eV/Å. A learned potential proposes how the ions follow a strain or a field, and directions in which it slides are pinned. That can leave one cell's modulus a fifth too high. The moduli are Voigt's averages, an upper bound. Neighbours are counted within 1.32 times the cation's usual distance to its three nearest anions, and their means are over the cations. The mean bond length averages each kind of bond's median. The formation energy is from the elements' crystals and molecules, whose runs had their own cutoff and k-meshes, with no correction. The electrons' responses are plain r²SCAN's. The spectrum is of independent electrons on a finer mesh, with the empty bands raised by HSE06's shift. Tauc's line is fitted where α is 30,000 to 200,000 per cm, and no gap is given where it ends well below the cells' lowest transitions. The index is at 633 nm, from ε∞ in a finite field, with that spectrum's dispersion.", "check_against_measurements": {"summary": "Against measurements on dense films and bulk glasses of oxides and oxynitrides, this method's mean error, and its root-mean-square error in a change, were: density 1% low and 5% (45 cases); Young's modulus 18% low and 21% (29 cases); index 1% high and 3% (34 cases); dielectric constant κ 3% low and 37% (76 cases); Tauc gap 13% low and 23% (31 cases, and 1 with no value). Over amorphous materials of all sorts, they were 1% high and 2% for 50 bond lengths, and 1% high and 13% for 53 coordination numbers. No formation energy or thermal conductivity was compared.", "properties": {"density": {"bar": "met", "least_change_taken_as_resolved": "12%"}, "Young's modulus": {"bar": "missed, with an error in a change of 21% (23% among films), against a bar of 11% and 64% for predicting no change", "least_change_taken_as_resolved": "26%"}, "refractive index": {"bar": "missed, with an error in a change of 4.1% among films, against a bar of 3.5% and 19% for predicting no change", "least_change_taken_as_resolved": "7%"}, "dielectric constant κ": {"bar": "missed, with an error in a change of 37% (45% among films), against a bar of 15% and 90% for predicting no change", "least_change_taken_as_resolved": "45%"}, "Tauc gap": {"bar": "missed, with an error in a change of 23%, against a bar of 9% and 39% for predicting no change", "least_change_taken_as_resolved": "26%"}, "mean bond length": {"bar": "missed, with an error in a change of 2.7% among films, against a bar of 2% and 22% for predicting no change", "least_change_taken_as_resolved": "4%"}, "mean coordination number": {"bar": "missed, with an error in a change of 13% (15% among films), against a bar of 10% and 69% for predicting no change", "least_change_taken_as_resolved": "17%"}}}, "atoms_in_the_cell": {"B": 5, "N": 45, "O": 12, "Si": 36}, "density_g_per_cm3": 3.155, "youngs_modulus_gpa": 258.135, "mean_coordination": 4.024, "mean_bond_length_angstrom": 1.708, "formation_energy_ev_per_atom": -1.326, "static_dielectric_constant": 8.738, "refractive_index": 2.011, "tauc_gap_ev": 4.78, "bulk_modulus_gpa": 171.399, "shear_modulus_gpa": 103.337, "electronic_dielectric_constant": 3.94, "hse06_gap_between_levels_at_gamma_ev": 4.825, "failures": [], "structure_from_the_learned_potential": {"cubic_cell_side_angstrom": 9.978, "positions_angstrom": {"B": [[8.53, 6.056, 1.283], [1.471, 8.144, 3.444], [8.643, 7.6, 9.368], [7.58, 3.433, 7.198], [5.39, 7.39, 4.689]], "N": [[5.246, 6.464, 7.828], [1.89, 9.663, 8.336], [0.318, 5.58, 7.947], [5.546, 0.981, 6.219], [3.235, 9.578, 0.76], [7.223, 7.402, 9.414], [2.739, 2.528, 4.018], [1.333, 7.298, 4.635], [5.355, 3.301, 4.43], [8.702, 6.643, 4.388], [6.017, 3.557, 7.551], [7.402, 3.667, 3.093], [0.021, 1.319, 4.518], [2.75, 0.135, 5.59], [0.827, 2.945, 6.762], [1.77, 9.557, 3.208], [0.578, 9.306, 0.71], [4.693, 6.925, 0.859], [7.999, 4.882, 0.548], [7.096, 0.951, 3.274], [3.592, 2.601, 6.71], [3.074, 4.92, 5.077], [5.013, 4.275, 0.01], [8.247, 4.493, 6.244], [3.071, 4.696, 8.114], [6.98, 1.818, 9.941], [1.019, 7.237, 2.417], [2.17, 7.014, 9.794], [0.982, 4.446, 0.051], [6.252, 8.192, 3.641], [4.779, 1.378, 9.034], [2.644, 7.535, 6.749], [2.22, 2.139, 9.174], [8.661, 3.578, 8.44], [5.178, 8.351, 5.969], [6.187, 6.016, 4.982], [4.297, 8.796, 8.668], [6.124, 9.326, 1.072], [3.117, 4.346, 2.171], [1.987, 1.826, 1.698], [9.446, 2.608, 1.06], [8.087, 1.946, 6.671], [6.909, 9.539, 8.065], [5.012, 2.249, 1.894], [9.415, 6.762, 0.281]], "O": [[7.935, 9.669, 5.44], [4.026, 7.179, 4.236], [7.554, 7.005, 1.9], [0.31, 9.948, 6.594], [8.824, 9.024, 3.145], [5.516, 5.325, 2.546], [0.745, 4.676, 3.944], [4.617, 0.169, 3.722], [9.43, 1.039, 8.923], [7.735, 7.186, 6.839], [9.292, 5.378, 2.329], [9.364, 8.419, 8.554]], "Si": [[3.375, 2.607, 2.319], [4.458, 5.25, 1.365], [2.267, 4.318, 3.692], [6.234, 0.27, 9.498], [1.843, 0.093, 1.596], [7.852, 7.736, 3.438], [1.206, 2.802, 0.466], [6.301, 7.607, 0.857], [4.23, 7.745, 7.317], [6.247, 2.401, 3.21], [0.329, 9.667, 9.027], [8.579, 2.241, 9.585], [3.848, 3.372, 5.224], [8.555, 3.9, 1.862], [4.494, 9.868, 5.365], [7.155, 0.496, 6.618], [7.745, 6.037, 5.7], [9.71, 4.234, 7.099], [4.911, 4.84, 8.298], [5.47, 2.632, 0.245], [5.946, 9.67, 2.834], [8.555, 0.376, 4.061], [6.623, 7.752, 7.851], [5.075, 2.13, 7.358], [2.805, 6.688, 5.22], [1.758, 0.901, 4.322], [3.212, 0.423, 9.167], [0.854, 7.59, 0.796], [1.83, 9.177, 6.711], [1.809, 5.55, 8.91], [9.78, 1.56, 6.267], [6.169, 4.738, 3.879], [9.359, 4.962, 9.409], [0.241, 6.236, 3.648], [3.59, 8.005, 0.064], [2.33, 3.098, 7.74]]}}, "structure_relaxed_by_dft": {"cubic_cell_side_angstrom": 9.978, "positions_angstrom": {"B": [[8.522, 6.057, 1.273], [1.465, 8.134, 3.442], [8.636, 7.599, 9.354], [7.582, 3.425, 7.191], [5.399, 7.39, 4.698]], "N": [[5.239, 6.468, 7.838], [1.884, 9.685, 8.331], [0.327, 5.578, 7.938], [5.554, 0.986, 6.217], [3.226, 9.581, 0.768], [7.214, 7.411, 9.405], [2.746, 2.531, 4.026], [1.334, 7.269, 4.622], [5.356, 3.302, 4.434], [8.702, 6.637, 4.381], [6.019, 3.557, 7.557], [7.403, 3.668, 3.101], [0.02, 1.316, 4.508], [2.76, 0.134, 5.592], [0.831, 2.935, 6.767], [1.761, 9.547, 3.214], [0.574, 9.309, 0.704], [4.687, 6.93, 0.864], [7.993, 4.879, 0.546], [7.1, 0.954, 3.267], [3.591, 2.588, 6.717], [3.069, 4.918, 5.088], [5.005, 4.277, 0.014], [8.253, 4.493, 6.239], [3.073, 4.688, 8.111], [6.98, 1.823, 9.931], [1.0, 7.237, 2.407], [2.168, 7.015, 9.792], [0.991, 4.447, 0.04], [6.253, 8.189, 3.642], [4.784, 1.375, 9.034], [2.642, 7.544, 6.75], [2.236, 2.137, 9.194], [8.673, 3.575, 8.445], [5.191, 8.349, 5.992], [6.186, 6.013, 4.997], [4.282, 8.808, 8.673], [6.131, 9.327, 1.072], [3.11, 4.348, 2.175], [1.979, 1.825, 1.71], [9.452, 2.623, 1.068], [8.089, 1.95, 6.665], [6.908, 9.546, 8.062], [5.011, 2.246, 1.897], [9.408, 6.756, 0.265]], "O": [[7.938, 9.675, 5.433], [4.027, 7.193, 4.252], [7.558, 7.018, 1.89], [0.313, 9.946, 6.578], [8.821, 9.022, 3.136], [5.521, 5.331, 2.549], [0.736, 4.654, 3.945], [4.628, 0.168, 3.728], [9.431, 1.047, 8.92], [7.746, 7.18, 6.841], [9.296, 5.376, 2.322], [9.358, 8.428, 8.549]], "Si": [[3.373, 2.604, 2.322], [4.455, 5.252, 1.373], [2.267, 4.31, 3.702], [6.237, 0.265, 9.499], [1.832, 0.093, 1.606], [7.852, 7.734, 3.436], [1.212, 2.807, 0.476], [6.298, 7.605, 0.848], [4.222, 7.747, 7.328], [6.245, 2.402, 3.216], [0.324, 9.672, 9.02], [8.583, 2.243, 9.596], [3.855, 3.372, 5.238], [8.549, 3.902, 1.864], [4.505, 9.869, 5.374], [7.163, 0.499, 6.616], [7.754, 6.034, 5.697], [9.71, 4.23, 7.101], [4.91, 4.842, 8.3], [5.472, 2.635, 0.249], [5.952, 9.668, 2.829], [8.558, 0.379, 4.048], [6.623, 7.77, 7.831], [5.076, 2.128, 7.363], [2.803, 6.686, 5.223], [1.76, 0.896, 4.326], [3.211, 0.427, 9.175], [0.847, 7.588, 0.785], [1.833, 9.182, 6.714], [1.816, 5.555, 8.898], [9.779, 1.559, 6.258], [6.17, 4.739, 3.888], [9.359, 4.963, 9.412], [0.234, 6.217, 3.628], [3.586, 8.011, 0.071], [2.328, 3.086, 7.746]]}}, "run_times": ["melt and quench on the learned potential PET-MAD-S 1.6 (with VASP's single points, to correct its pressure), 6 runs (98 to 100 atoms): 10,245 to 10,602 s each on 4 vCPUs (AMD EPYC).", "r²SCAN+rVV10 relaxation in VASP, 6 runs (98 to 100 atoms): 248 to 352 s each on 16 vCPUs (AMD EPYC).", "r²SCAN response to a field in VASP, 4 runs (98 to 100 atoms): 665 to 1,272 s each on 16 vCPUs (AMD EPYC).", "r²SCAN+rVV10 force constants in VASP, 4 runs (98 to 100 atoms): 385 to 888 s each on 16 vCPUs (AMD EPYC).", "r²SCAN+rVV10 elastic constants in VASP, 6 runs (98 to 100 atoms): 385 to 816 s each on 16 vCPUs (AMD EPYC, Intel Xeon).", "HSE06 levels in VASP, 4 runs (98 to 100 atoms): 88 to 172 s each on 16 vCPUs (AMD EPYC).", "r²SCAN optical spectrum in VASP, 4 runs (98 to 100 atoms): 206 to 525 s each on 16 vCPUs (AMD EPYC, Intel Xeon)."]}